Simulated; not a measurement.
{"series": "SiHCl3* → SiHCl2* + Cl* on PtSi(011)", "what_changes": "the layer that covers the face", "about": "These values are gathered from the members' own records, and the series may have further members that aren't given here. A pair of members is compared in the methods that have both. The methods disagree on it if two put it in opposite orders, each by more than any stated margin, and it's otherwise too close to tell if one is within that margin. Signs are counted likewise. A percentage is null where the mean size is within the margin. Agreement between methods doesn't show that they're right.", "quantities": [{"quantity": "the top above the free molecule, in eV", "methods_and_checks": ["Plane-wave PAW DFT. rev-vdW-DF2 made the structures and vibrations, from starts that learned potentials proposed, and r²SCAN+rVV10, optB88-vdW and RPBE are single points on those structures. optB88-vdW is close kin to rev-vdW-DF2, so their agreement shows little. RPBE has no dispersion, so it binds large fragments too weakly, to the slab and to each other. A star marks what is adsorbed. Energies are electronic, with no zero-point energy unless they say so. PET-MAD ran with D3 dispersion. A covered cell keeps its whole layer, and no barrier to getting through that is counted. Against 15 barriers of small molecules on Ru, Rh, Ir and NiAl, derived from measurements (three are those of functionals that match molecular beams, one of them RPBE), the mean absolute error was 0.41 eV (46% of the mean size) in rev-vdW-DF2, 0.50 (55%) in r²SCAN+rVV10, 0.35 (39%) in optB88-vdW and 0.16 (18%) in RPBE. On average rev-vdW-DF2 put the 7 from the gas 0.56 eV (77%) too low, the 5 splittings on the surface 0.29 eV (31%) too low and the 3 recombinations 0.28 eV (22%) too high. In rev-vdW-DF2, 29 differences between them of over 0.2 eV (0.87 on average) were 58% off, and 86% had the right sign. So rev-vdW-DF2 missed our pass mark (0.2 eV and 25%, with differences under 50% off and 85% right in sign). RPBE met it. Trends between faces are barely tested. No measured case had a halogen, a precursor or a large ligand, or was on Mo or a silicide. That check is of clean faces. Among spectators only two values were checked, water's binding among O on Ru and CO's barrier to burning among O on Rh (with 0.44 of a layer, against the measured 0.5), and the mean absolute error was 0.18 eV (20% of the mean size) in rev-vdW-DF2, 0.33 (37%) in r²SCAN+rVV10, 0.18 (21%) in optB88-vdW and 0.27 (30%) in RPBE. These are too few for a pass."], "members": [{"member": "none", "note": "The saddle's mode hardly changes the reacting Si–Cl distance, so it's mainly another motion, such as a turn, a slide or an approach to the slab.", "rev-vdW-DF2": 0.1, "r²SCAN+rVV10": 0.07, "optB88-vdW": 0.0, "RPBE": 0.92}, {"member": "CH2CHCH2*, 6 in the cell, or 3.8 a nm²", "note": "The reactants are still whole on both sides of this saddle, so it only changes how they're bound. Its own record lists doubts. ", "rev-vdW-DF2": 1.08, "r²SCAN+rVV10": 1.26, "optB88-vdW": 0.8, "RPBE": 2.53}, {"member": "CH3*, 6 in the cell, or 3.8 a nm²", "note": "The saddle's mode hardly changes the reacting Cl–Si distance, so it's mainly another motion, such as a turn, a slide or an approach to the slab.", "rev-vdW-DF2": 0.04, "r²SCAN+rVV10": -0.01, "optB88-vdW": -0.08, "RPBE": 1.01}, {"member": "PF3*, 6 in the cell, or 3.8 a nm²", "note": "The saddle's mode hardly changes the reacting Si–Cl distance, so it's mainly another motion, such as a turn, a slide or an approach to the slab. Its own record lists doubts. ", "r²SCAN+rVV10": 0.21, "optB88-vdW": 0.16, "RPBE": 1.81}, {"member": "F*, 8 in the cell, or 5.1 a nm²", "note": "Its own record lists doubts.", "rev-vdW-DF2": 1.38, "r²SCAN+rVV10": 1.37, "optB88-vdW": 1.26, "RPBE": 2.85}, {"member": "Cl*, 10 in the cell, or 6.3 a nm²", "note": "Its own record lists doubts.", "rev-vdW-DF2": 1.99, "r²SCAN+rVV10": 2.13, "optB88-vdW": 1.9, "RPBE": 3.59}, {"member": "Si*, 25 in the cell, or 15.8 a nm²", "note": "The saddle's mode hardly changes the reacting Si–Cl distance, so it's mainly another motion, such as a turn, a slide or an approach to the slab. Its own record lists doubts.", "rev-vdW-DF2": 0.04, "r²SCAN+rVV10": 0.16, "optB88-vdW": -0.05, "RPBE": 1.02}]}]}